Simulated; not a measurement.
{"formula": "La2WO6", "space_group": "Pmn2_1", "property": "electric field gradients and quadrupole couplings", "method": {"name": "r²SCAN", "program": "dft", "known_error": "In our tests on 74 crystals, 83 quadrupole couplings of various elements lay typically 10% from the measured ones, and within 25% four times in five, though small ones can be far off."}, "notes": ["The gradients are for atoms at rest. Vzz is the tensor's principal value of largest size. A coupling is the size of eQVzz/h, for the isotope's tabulated quadrupole moment Q (Stone, IAEA, INDC(NDS)-0833, 2021). A site's number counts its element's sites in the structure's order.", "Spin–orbit coupling is left out, which can move the gradients at and beside W. In our tests it moved some heavy elements' by next to nothing, and Bi's in Bi₂Se₃ by over half.", "We haven't compared a gradient at W1 and W2 with measurement, so the known error doesn't cover it.", "The remaining notes are on the crystal's structure and ground state.", "A real form can lie above another if it is made at high pressure or temperature. DFT can also misrank two forms, as r²SCAN puts rutile above anatase, and hcp Co above bcc.", "In a wide-gap oxide of Ti, V, Nb, Ta, Mo or W, the gap in r²SCAN is typically 0 to 15% below the measured edge of absorption, by our tests."], "caution": "Some of these results are doubtful; see the notes after them.", "structure": {"cell": {"a": 16.581, "b": 8.89, "c": 5.529}, "sites": [["La", "2a", 0, 0.0373, 0], ["La", "2a", 0, 0.7108, 0.4158], ["La", "4b", 0.1599, 0.006, 0.5064], ["La", "4b", 0.1811, 0.3411, 0.0369], ["W", "2a", 0, 0.2493, 0.5204], ["W", "4b", 0.1681, 0.7298, 0.9888], ["O", "2a", 0, 0.0076, 0.5413], ["O", "2a", 0, 0.4483, 0.537], ["O", "4b", 0.0793, 0.2118, 0.2741], ["O", "4b", 0.0837, 0.2141, 0.7564], ["O", "4b", 0.0957, 0.8741, 0.1698], ["O", "4b", 0.0996, 0.7709, 0.728], ["O", "4b", 0.1108, 0.5828, 0.1492], ["O", "4b", 0.2297, 0.572, 0.8593], ["O", "4b", 0.2416, 0.7979, 0.2308], ["O", "4b", 0.245, 0.8607, 0.7697]], "relaxed_in": "r²SCAN", "starting_structure": "a measured one from the Crystallography Open Database"}, "values": {"sites": {"La1": {"Vzz_1e21_V_per_m2": -16.4, "asymmetry": 0.44, "Vzz_axis": "at 45° to its shortest bond (to O)", "isotope": "139La", "quadrupole_coupling_size_MHz": 81.5, "highest_NQR_line_MHz": 17.1}, "La2": {"Vzz_1e21_V_per_m2": -7.45, "asymmetry": 0.5, "Vzz_axis": "towards a neighbouring O", "isotope": "139La", "quadrupole_coupling_size_MHz": 37.1, "highest_NQR_line_MHz": 7.74}, "La3": {"Vzz_1e21_V_per_m2": 12.1, "asymmetry": 0.39, "Vzz_axis": "at 65° to its shortest bond (to O)", "isotope": "139La", "quadrupole_coupling_size_MHz": 60.4, "highest_NQR_line_MHz": 12.7}, "La4": {"Vzz_1e21_V_per_m2": -8.65, "asymmetry": 0.96, "Vzz_axis": "at 28° to its shortest bond (to O)", "isotope": "139La", "quadrupole_coupling_size_MHz": 43.1, "highest_NQR_line_MHz": 8.31}, "W1": {"Vzz_1e21_V_per_m2": 6.71, "asymmetry": 0.8}, "W2": {"Vzz_1e21_V_per_m2": 14.2, "asymmetry": 0.95}, "O1": {"Vzz_1e21_V_per_m2": 2.32, "asymmetry": 0.26, "isotope": "17O", "quadrupole_coupling_size_MHz": 1.44, "highest_NQR_line_MHz": 0.426}, "O2": {"Vzz_1e21_V_per_m2": -1.84, "asymmetry": 0.09, "isotope": "17O", "quadrupole_coupling_size_MHz": 1.14, "highest_NQR_line_MHz": 0.341}, "O3": {"Vzz_1e21_V_per_m2": 2.14, "asymmetry": 0.06, "isotope": "17O", "quadrupole_coupling_size_MHz": 1.32, "highest_NQR_line_MHz": 0.397}, "O4": {"Vzz_1e21_V_per_m2": 2.41, "asymmetry": 0.81, "isotope": "17O", "quadrupole_coupling_size_MHz": 1.49, "highest_NQR_line_MHz": 0.406}, "O5": {"Vzz_1e21_V_per_m2": -3.35, "asymmetry": 0.38, "isotope": "17O", "quadrupole_coupling_size_MHz": 2.08, "highest_NQR_line_MHz": 0.606}, "O6": {"Vzz_1e21_V_per_m2": 3.21, "asymmetry": 0.12, "isotope": "17O", "quadrupole_coupling_size_MHz": 1.99, "highest_NQR_line_MHz": 0.595}, "O7": {"Vzz_1e21_V_per_m2": -1.65, "asymmetry": 0.05, "isotope": "17O", "quadrupole_coupling_size_MHz": 1.02, "highest_NQR_line_MHz": 0.306}, "O8": {"Vzz_1e21_V_per_m2": -1.76, "asymmetry": 0.21, "isotope": "17O", "quadrupole_coupling_size_MHz": 1.09, "highest_NQR_line_MHz": 0.325}, "O9": {"Vzz_1e21_V_per_m2": 2.86, "asymmetry": 0.15, "isotope": "17O", "quadrupole_coupling_size_MHz": 1.77, "highest_NQR_line_MHz": 0.528}, "O10": {"Vzz_1e21_V_per_m2": -3.86, "asymmetry": 0.41, "isotope": "17O", "quadrupole_coupling_size_MHz": 2.39, "highest_NQR_line_MHz": 0.695}}}, "ground_state": {"method": "r²SCAN", "program": "dft", "energy_above_hull_meV_per_atom": 7, "magnetic_order": "none"}, "notes_on_the_results": {"notes": ["Where the asymmetry is near 1, Vzz's sign and axis say little.", "The remaining notes are on the crystal's structure and ground state.", "The crystal lies 7 meV per atom above another structure of this formula, one from the Materials Project in space group P2_12_12_1."]}, "run_times": {"this_property": ["r²SCAN single point with electric field gradients (54 atoms, 60 k-points): 39 s on 16 vCPUs (AMD EPYC)."]}}